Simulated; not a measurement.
{"formula": "InGa3O6", "space_group": "Cm", "property": "barrier to an ion's migration", "of": {"ion": "In", "charge": 3, "mechanism": "interstitial", "path": "the easiest"}, "method": {"name": "a search for hops in the learned potential PET-MAD, which gave no path to be calculated in r²SCAN", "program": "UPET 0.3.1 and ASE 3.30", "known_error": "For insulators' own interstitials we have compared only four barriers with measurements, and plain r²SCAN was 0.2 to 0.4 eV too low for F in three fluorites, and 0.06 for Ag in AgBr."}, "notes": ["Within one search, any second potential only recalculates the energies, with no atom moved, and its figures aren't given here.", "The remaining notes are on the crystal's structure and ground state.", "The gap of an oxide of Zn, Cd, In or tetravalent Sn in r²SCAN is often half the real one."], "caution": "The crystal's structure or ground state is in some doubt; see the notes after the results.", "values": {"barrier_eV": null}, "structure": {"cell": {"a": 11.506, "b": 3.174, "c": 6.763, "beta": 109.02}, "sites": [["In", "2a", 0, 0, 0], ["Ga", "2a", 0.2506, 0, 0.656], ["Ga", "2a", 0.4943, 0, 0.5226], ["Ga", "2a", 0.7876, 0, 0.2452], ["O", "2a", 0.3602, 0, 0.9164], ["O", "2a", 0.3065, 0, 0.4133], ["O", "2a", 0.6669, 0, 0.5822], ["O", "2a", 0.6329, 0, 0.074], ["O", "2a", 0.9572, 0, 0.291], ["O", "2a", 0.9924, 0, 0.6826]], "relaxed_in": "r²SCAN", "starting_structure": "a calculated one from the Alexandria database"}, "ground_state": {"method": "r²SCAN", "program": "dft", "energy_above_hull_meV_per_atom": 96, "magnetic_order": "none"}, "notes_on_the_results": {"notes": ["No barrier is given, since in the learned potential PET-MAD the atoms round the interstitial rearrange too far for it to be followed from site to site, which can be a sign that the crystal itself is unstable. That rests on structures that the potential relaxed and DFT didn't.", "The remaining notes are on the crystal's structure and ground state.", "The crystal's relaxation moved far from the starting structure."]}, "run_times": {"this_property": ["The learned potential PET-MAD, relaxations and nudged elastic bands for an interstitial's hops, unfinished (61 atoms): 1.7 min on 16 vCPUs (AMD EPYC)."]}}